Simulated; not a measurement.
{"formula": "PbSeO3", "space_group": "P2_1/m", "property": "barrier to an ion's migration", "of": {"ion": "Pb", "charge": 2, "mechanism": "interstitial", "path": "the easiest"}, "method": {"name": "r²SCAN in a supercell, on paths from nudged elastic bands in the learned potential PET-MAD", "program": "The DFT code, with UPET 0.3.1 and ASE 3.30 for the paths", "known_error": "For insulators' own interstitials we have compared only four barriers with measurements, and plain r²SCAN was 0.2 to 0.4 eV too low for F in three fluorites, and 0.06 for Ag in AgBr."}, "notes": ["The barrier is the least energy, above the lowest form of one isolated interstitial, at which the hops that were found join into an endless path. The energy to make the interstitial, its binding to other defects, and zero-point motion are left out.", "The potential's own figures and the hops' lengths come from structures that the learned potential PET-MAD relaxed and DFT didn't. The potential was trained on r²SCAN, and has no notion of charge.", "The search follows a limited number of forms and hops, and can miss a lower path.", "Fixed settings of the search for hops, unless a run says otherwise: BFGS relaxes the defect's forms to 0.015 eV/Å or for 150 steps, whichever comes first. Each hop is first relaxed halfway along, in up to 5 of the roomiest ways past the atoms in between. Only hops that may bear on a barrier, and a few more, get a band, by one of those ways. Another way gets one only if its middle lies below that band's top, so a lower way can be missed. A band starts with 5 to 9 images between its ends, and has springs of 1 eV/Å² and the improved tangent. FIRE moves it to 0.3 eV/Å or for 25 steps, and then, with its top image climbing and looser limits for the others, to 0.04 eV/Å or for 80 steps. A band that passes a resting place is split there. A top image that hasn't settled is then moved on its own, by BFGS. A hop is given up if its ends relax to other places, if over 0.12 eV/Å is left on its top image, or if an atom jumps over 2.2 Å between images. In a larger cell BFGS relaxes each form and saddle to 0.01 eV/Å or for 110 steps, with a saddle kept from moving along its unstable mode, or along its band if none is found. It counts as lost there if its fastest atom's distance to one of its 4 nearest neighbours changes by over 0.3 Å. Any band still running 120 minutes into the search is stopped, and so is any relaxation at 180 minutes.", "Fixed settings of the denser bands in PET-MAD: up to 12 hops that still have no saddle, and may decide the easiest path or the barrier that was asked for, get such bands from two starts, and keep the lower. Those have 7 to 35 images between their ends, whatever number the run has set, and springs of 5 eV/Å². FIRE moves them whole for up to 250 steps, and only then do their top images climb, by BFGS. They are given up 220 minutes into the search, and in this potential the search's other two limits on time are 180 minutes longer than usual.", "Fixed settings of DFT's correction of a hop: it takes up to 10 quasi-Newton steps, which start from the potential's force constants and move no atom over 0.2 Å. They end once the next is predicted to change the energy by under 0.02 eV, or 0.06 after the last that is allowed, and that change is added. A saddle whose first forces reach 0.15 eV/Å (rms) is also tested by a step off it, if any step is left.", "The values leave out spin–orbit coupling.", "The remaining notes are on the crystal's structure and ground state.", "The gap in r²SCAN is typically 20 to 30% too narrow, by our tests.", "With spin–orbit coupling a gap in r²SCAN is usually too narrow, so it needn't be nearer the real one than the gap without."], "caution": "Some of these results are doubtful; see the notes after them.", "values": {"barrier_eV": 0.79, "path_crosses_the_crystal": "along b", "hops_calculated_in_DFT": [{"between": "two like interstitial sites", "length_Å": 3.39, "saddle_above_the_lowest_form_eV": 0.79}, {"between": "two like interstitial sites", "length_Å": 3.15, "saddle_above_the_lowest_form_eV": 0.81}, {"between": "two like interstitial sites", "atoms_move_by_Å": [3.18, 2.66], "saddle_above_the_lowest_form_eV": 0.88}, {"between": "two like interstitial sites", "atoms_move_by_Å": [4.72, 2.74], "saddle_above_the_lowest_form_eV": 1.07}], "neighbours_of_the_moving_ion": {"at_the_limiting_saddle": "5 O at 2.37 to 2.75 Å, 1 more O at 2.79 Å and 2 Se at 3.20 Å", "nearest_other_atom_there": "Pb at 3.00 Å", "nearest_O_there_had_they_not_moved": "1.46 to 3.24 Å"}, "by_the_learned_potential_alone": {"barrier_without_size_correction_eV": 0.75, "energies_along_the_limiting_hop_without_size_correction_eV": [0.0, 0.13, 0.3, 0.55, 0.75, 0.56, 0.32, 0.15, 0.02], "limiting_hop_bows_by_Å": 0.1}}, "structure": {"cell": {"a": 4.568, "b": 5.537, "c": 6.593, "beta": 106.62}, "sites": [["Pb", "2e", 0.1304, 0.25, 0.3019], ["Se", "2e", 0.4096, 0.25, 0.8393], ["O", "2e", 0.7917, 0.25, 0.8798], ["O", "4f", 0.2941, 0.0148, 0.6657]], "relaxed_in": "r²SCAN", "starting_structure": "a measured one from the Crystallography Open Database"}, "ground_state": {"method": "r²SCAN", "program": "dft", "energy_above_hull_meV_per_atom": 0, "magnetic_order": "none"}, "notes_on_the_results": {"notes": ["The supercell has 60 atoms and repeats every 10.6 Å, with the crystal's lattice held. The interstitial is made by adding Pb²⁺, against a uniform background charge, so no polaron goes with it.", "As the potential relaxes it in this supercell, without DFT, the interstitial is at (0.25, 0.70, 0.44), with 6 O at 2.37 to 2.76 Å, 1 more O at 2.97 Å, 2 Se at 3.11 to 3.14 Å and 4 Pb at 3.17 to 3.41 Å.", "As the potential relaxes it, the interstitial has equivalent places 0.5 Å apart, which the search counts as one. No saddle was sought for the step between them, so if the path needs that step, the barrier may be higher.", "The barrier isn't corrected for the strain between the defect and its periodic copies, which is often worth 0.1 eV. The potential's correction, from a cell of 240 atoms (16.8 Å), wasn't applied, since its energies shift there against each other by up to 0.17 eV, which is more than strain would explain, so the cell's size may matter more than usual. With the larger cell's energies, the potential's own barrier would go from 0.75 to 0.88 eV. No elastic band was run there, and its forms and saddles were only relaxed again, so one of them may have turned into another. By a sum over point charges, the charge's interaction with its copies makes the barrier too high by about 1.4 eV divided by the static permittivity, which wasn't calculated.", "On the potential's interstitial and saddle, r²SCAN found forces of 0.21 eV/Å (rms). Relaxing them in r²SCAN moved atoms by up to 0.07 Å. That took 1 step for the interstitial and 1 step for the saddle.", "Of 14 candidate hops, the potential has a finished band for 12. With no correction for the cell's size, it has the limiting hop's top at 0.75 eV. The lowest hop that this calculation left to the potential is one in which 2 atoms move together, by 2.88 and 2.74 Å, with its top at 1.31 eV. Those with no finished band include one of 4.57 Å along a, whose roughly relaxed middle lies at 1.80 eV.", "By the potential alone, on structures that it relaxed and with its size corrections, joining hops into one network in the ab plane takes 0.02 eV more than its own easiest path.", "Joining hops into one network in all three directions takes 1.24 eV with a size correction, by a calculation that rests partly on structures which only the potential relaxed.", "In the supercell the potential has 0.79 eV for the saddle that limits its own easiest path, and on the same structures, with no atom moved, a second potential, PET-OMat, has 0.68 eV."]}, "run_times": {"this_property": ["The learned potential PET-MAD, relaxations and nudged elastic bands for an interstitial's hops, then single points of the smaller cell in PET-OMat (61 atoms, at least 12 paths, minima and saddles relaxed again with 241 atoms): 2.8 h on 16 vCPUs (AMD EPYC).", "The learned potential PET-MAD, finite-difference Hessian to precondition DFT's steps, 5 runs (61 atoms): 35 to 45 s each on 4 vCPUs (AMD EPYC), summing to 3.4 min.", "r²SCAN single point, 14 runs (61 atoms, 1 k-point, charged cell): 9 to 11 s each on 4 vCPUs (AMD EPYC), summing to 2.4 min.", "Together these used 45 vCPU-hours."]}}